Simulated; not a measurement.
{"formula": "CsGd(SO4)2", "space_group": "R32", "property": "refractive index and optical absorption", "method": {"name": "r²SCAN by independent particles, moved to HSE06's gap, without excitons, local fields, phonons or spin–orbit coupling", "program": "dft", "known_error": "We have no test on magnets, and in our tests on 54 other crystals with direct gaps over 1.2 eV, it missed the refractive index measured below the gap by 3% on average."}, "notes": ["In a magnet one shift for all transitions is crude, and those within an ion's own shell, which colour many such crystals, are missing. r²SCAN misplaces the f levels of Gd, so the transitions from or to them are unreliable.", "The onsets share the error of HSE06's gap. In our tests on 19 crystals other than halides to which it gave over 6 eV, HSE06 missed the measured gap, mostly an edge of absorption, by 0.65 eV on average, and was usually too narrow.", "Coordinates of k are in the reciprocal axes of the conventional cell.", "The remaining notes are on the crystal's structure and ground state.", "The gap in r²SCAN is typically 20 to 30% too narrow, by our tests.", "r²SCAN can choose the wrong magnetic order, or give one to a crystal that really has none."], "caution": "The crystal's structure or ground state is in some doubt; see the notes after the results.", "values": {"refractive_index_at_long_wavelengths": 1.54, "electronic_permittivity": 2.36, "refractive_index_at_589_nm": 1.55, "refractive_index_at_589_nm_by_polarisation": {"across c": 1.54, "along c": 1.56}, "birefringence_at_long_wavelengths": 0.015, "birefringence_at_589_nm": 0.015, "abbe_number": 92, "onset_of_direct_absorption_at_1_per_μm_eV": 7.42, "onset_above_band_gap_eV": 0.17, "onset_of_direct_absorption_at_10_per_μm_eV": 9.17, "direct_absorption_at_589_nm_per_μm": 0, "efficiency_of_an_ideal_solar_cell_0.5_μm_thick_by_direct_absorption_percent": 0.0}, "structure": {"cell": {"a": 5.151, "c": 26.817}, "sites": [["Cs", "3a", 0, 0, 0], ["Gd", "3b", 0, 0, 0.5], ["S", "6c", 0, 0, 0.2397], ["O", "6c", 0, 0, 0.2938], ["O", "18f", 0.0492, 0.6374, 0.8868]], "relaxed_in": "r²SCAN", "starting_structure": "a calculated one, made by putting other elements into a structure from the Materials Project or the Crystallography Open Database and relaxing it with the learned potential PET-OMat"}, "ground_state": {"method": "r²SCAN", "program": "dft", "energy_above_hull_meV_per_atom": 12, "magnetic_order": "ferromagnetic", "kind_of_order_is_decided_in_this_method": false}, "notes_on_the_results": {"notes": ["Every transition is moved up by 2.87 eV, which makes the least direct gap 7.31 eV, as in HSE06. The band gap in HSE06 is 7.25 eV, and without phonons nothing is absorbed between the two.", "The transition across r²SCAN's least direct gap, at a point near k = (0, 0, 0.8), is forbidden or nearly so: its Kane energy 2|p|²/m is under 0.01 eV. No transition at that point up to 3.0 eV higher has a mean Kane energy of 1 eV.", "The polarisations' onsets lie close together: their spread, from where one reaches 1 per μm to where all do, is 0.04 eV.", "Up to 14 eV, the mean ε₂, smoothed by 0.1 eV, has peaks of 0.27 at 7.9 eV, 0.89 at 9.8 eV and 3.2 at 13.3 eV.", "The remaining notes are on the crystal's structure and ground state.", "The crystal lies 12 meV per atom above another structure of this formula, one built by analogy with a form of CsYS₂O₈, in space group P-3.", "The magnetic order is undecided, since the lowest states are too close to rank with confidence."]}, "run_times": {"this_property": ["HSE06 single point with band energies (12 atoms, 32 k-points, bands at 2 k-points, spin-polarised): 51 s on 16 vCPUs (Intel Xeon).", "r²SCAN single point with independent-particle optics (12 atoms, 196 k-points, 101 bands, k·p interpolation between the k-points, spin-polarised): 2.5 min on 4 vCPUs (Intel Xeon).", "r²SCAN single point with independent-particle optics (12 atoms, 196 k-points, 1 k-point for the optics, 36 empty bands, spin-polarised): 2.6 min on 4 vCPUs (Intel Xeon).", "Together these used 34 vCPU-minutes."]}}